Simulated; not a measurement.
{"formula": "Ti5Pd6Cu", "space_group": "Immm", "property": "electric field gradients and quadrupole couplings", "method": {"name": "r²SCAN", "program": "our DFT code", "known_error": "In our tests on 74 crystals, none a known magnet or with a U, 83 quadrupole couplings lay typically 10% from the measured ones, but small ones can be far off, and in four salts with nearly degenerate d orbitals Fe's Mössbauer splittings were mostly 1.6 to 3 times too large."}, "notes": ["The gradients are for atoms at rest. Vzz is the tensor's principal value of largest size. A coupling is the size of eQVzz/h, for the isotope's tabulated quadrupole moment Q (Stone, IAEA, INDC(NDS)-0833, 2021). A site's number counts its element's sites in the structure's order.", "The gradients are those of the magnetic state, whose order, uneven filling of the orbitals or slight distortion can give a site a gradient or an asymmetry that the structure's symmetry forbids. Where it makes a site's atoms differ, the largest is given. An NQR line leaves out the hyperfine field of that order, which would split it.", "The remaining notes are on the crystal's structure and ground state.", "r²SCAN can give a metal moments that are too large, or that the real one lacks, and can choose the wrong order."], "caution": "Some of these results are doubtful; see the notes after them.", "values": {"sites": {"Ti1": {"Vzz_1e21_V_per_m2": -0.08, "asymmetry": 0.16, "isotope": "49Ti", "quadrupole_coupling_size_MHz": 0.503, "highest_NQR_line_MHz": 0.107}, "Ti2": {"Vzz_1e21_V_per_m2": -0.38, "asymmetry": 0.66, "isotope": "49Ti", "quadrupole_coupling_size_MHz": 2.26, "highest_NQR_line_MHz": 0.462}, "Ti3": {"Vzz_1e21_V_per_m2": -0.47, "asymmetry": 0.2, "isotope": "49Ti", "quadrupole_coupling_size_MHz": 2.82, "highest_NQR_line_MHz": 0.602}, "Pd1": {"Vzz_1e21_V_per_m2": -2.23, "asymmetry": 0.73, "isotope": "105Pd", "quadrupole_coupling_size_MHz": 35.6, "highest_NQR_line_MHz": 9.86}, "Pd2": {"Vzz_1e21_V_per_m2": -2.09, "asymmetry": 0.7, "isotope": "105Pd", "quadrupole_coupling_size_MHz": 33.3, "highest_NQR_line_MHz": 9.26}, "Cu": {"Vzz_1e21_V_per_m2": -1.5, "asymmetry": 0.46, "Vzz_axis": "along b", "isotope": "63Cu", "quadrupole_coupling_size_MHz": 7.98, "highest_NQR_line_MHz": 4.13}}}, "structure": {"cell": {"a": 3.974, "b": 7.557, "c": 11.987}, "sites": [["Ti", "2a", 0, 0, 0], ["Ti", "4i", 0, 0, 0.3354], ["Ti", "4j", 0.5, 0, 0.162], ["Pd", "4h", 0, 0.2408, 0.5], ["Pd", "8l", 0, 0.2551, 0.167], ["Cu", "2d", 0.5, 0, 0.5]], "relaxed_in": "r²SCAN", "starting_structure": "a calculated one from the Alexandria database"}, "ground_state": {"method": "r²SCAN", "program": "our DFT code", "energy_above_hull_meV_per_atom": 45, "magnetic_order": "antiferromagnetic", "kind_of_order_is_decided_in_this_method": false}, "notes_on_the_results": {"notes": ["By Löwdin's projections, Cu's d orbitals hold 9.73 electrons, and dxy + dx²−y² − (dxz + dyz)/2 − dz² is −0.02, with z along the axis of Vzz. These counts move charge from anions to cations, so they compare only between sites with like neighbours, and to about 0.03 electron. A positive imbalance makes Vzz more positive, but uneven p orbitals, which aren't counted, often outweigh it.", "The gradient at Pd1 and Pd2 is what is left of large parts that cancel. In our repeats of gradients over 0.3 × 10²¹ V/m² that passed our other checks, our DFT code's and VASP's sizes differed by over a quarter at 3 of 36 sites of Pd and 12 of 55 of Pt.", "At Ti1, Ti2, Ti3, Pd1 and Pd2, a coarser mesh of k-points may change the gradient by up to a quarter, or by 0.04 × 10²¹ V/m² where it is small.", "The remaining notes are on the crystal's structure and ground state.", "The magnetic order is undecided, since the lowest states are too close to rank with confidence."]}, "run_times": {"this_property": ["Our DFT code, r²SCAN single point with electric field gradients, 2 runs (24 atoms, spin-polarised): 94 s (270 k-points) and 2.1 min (528 k-points) on 16 vCPUs.", "Our DFT code, r²SCAN single point (24 atoms, 270 k-points, spin-polarised): 97 s on 16 vCPUs (AMD EPYC).", "Together these used 85 vCPU-minutes."]}}